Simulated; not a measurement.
{"formula": "IrSi64", "space_group": "R-3m", "property": "Mössbauer parameters", "of": {"nucleus": "193Ir"}, "method": {"name": "r²SCAN", "program": "dft", "known_error": "These runs use's own PAW data, which differ from the ground state's."}, "notes": ["Spin–orbit coupling is left out, which can move the gradients at and beside Ir. In our tests it moved some heavy elements' by next to nothing, and Bi's in Bi₂Se₃ by over half."], "structure": {"cell": {"a": 15.427, "c": 18.962}, "sites": [["Ir", "3a", 0, 0, 0], ["Si", "6c", 0, 0, 0.185], ["Si", "6c", 0, 0, 0.3105], ["Si", "18h", 0.083, 0.917, 0.3538], ["Si", "18h", 0.0831, 0.9169, 0.4785], ["Si", "18h", 0.0846, 0.9154, 0.8526], ["Si", "18h", 0.0873, 0.9127, 0.9761], ["Si", "18h", 0.1659, 0.8341, 0.6428], ["Si", "18h", 0.1664, 0.8336, 0.1482], ["Si", "36i", 0.0002, 0.2501, 0.6867], ["Si", "36i", 0.0006, 0.251, 0.8109]], "relaxed_in": "r²SCAN", "starting_structure": "a calculated one from the Open Quantum Materials Database"}, "values": {"sites": {"Ir": {"isomer_shift_mm_per_s": 0.02, "quadrupole_splitting_mm_per_s": 5.41, "Vzz_1e21_V_per_m2": 35.1, "asymmetry": 0, "Vzz_axis": "along c"}}}, "ground_state": {"method": "r²SCAN", "program": "dft", "energy_above_hull_meV_per_atom": 58, "magnetic_order": "none"}, "notes_on_the_results": {"notes": ["The parameters are for atoms at rest. Velocities are for the γ ray of 73 keV. The splitting has the sign of eQVzz, for the ground level's tabulated quadrupole moment Q of +751 mb (Stone, IAEA, INDC(NDS)-0833, 2021).", "By Löwdin's projections in the DFT code, Ir's d orbitals hold 8.41 electrons, and dxy + dx²−y² − (dxz + dyz)/2 − dz² is −0.47, with z along the axis of Vzz. These counts move charge from anions to cations, so they compare only between sites with like neighbours, and to about 0.03 electron. A positive imbalance makes Vzz more positive, but uneven p orbitals, which aren't counted, often outweigh it.", "The isomer shift is against Ir metal, from the density at the nucleus by a straight line that is fitted to the measured shifts of 7 sites. So few sites make the known error itself unsure, and five of them are complex ions, which we calculated in salts of our own choice.", "The remaining notes are on the crystal's structure and ground state.", "The ground state's Fermi level lies about 0.1 eV below a gap of about 0.4 eV, with 1 hole between them for every 65 atoms."]}, "run_times": {"this_property": ["r²SCAN single point with electric field gradients (65 atoms, 108 k-points): 2.2 min on 4 vCPUs (Intel Xeon).", "r²SCAN single point with electric field gradients on a coarser k-mesh as a check (65 atoms, 54 k-points): 1.7 min on 4 vCPUs (Intel Xeon).", "r²SCAN single point (65 atoms, 196 k-points): 68 s on 16 vCPUs (AMD EPYC).", "Together these used 34 vCPU-minutes."]}}